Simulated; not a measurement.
{"formula": "Ag2TiTe3", "space_group": "C2/m", "property": "electric field gradients and quadrupole couplings", "method": {"name": "r²SCAN+rVV10", "program": "dft", "known_error": "In our tests on 74 crystals, 83 quadrupole couplings of various elements lay typically 10% from the measured ones, and within 25% four times in five, though small ones can be far off."}, "notes": ["The gradients are for atoms at rest. Vzz is the tensor's principal value of largest size. A coupling is the size of eQVzz/h, for the isotope's tabulated quadrupole moment Q (Stone, IAEA, INDC(NDS)-0833, 2021). A site's number counts its element's sites in the structure's order.", "Spin–orbit coupling is left out, which can move the gradients at and beside Te. In our tests it moved some heavy elements' by next to nothing, and Bi's in Bi₂Se₃ by over half.", "The remaining notes are on the crystal's structure and ground state.", "r²SCAN+rVV10 puts Cu's and Ag's filled d levels too high, so such a compound's gap is typically 0.6 to 1.1 eV too narrow, and can close."], "caution": "Some of these results are doubtful; see the notes after them.", "structure": {"cell": {"a": 20.649, "b": 4.11, "c": 7.399, "beta": 90.65}, "sites": [["Ag", "4i", 0.0352, 0, 0.1626], ["Ag", "4i", 0.2924, 0, 0.5467], ["Ti", "4i", 0.3526, 0, 0.9293], ["Te", "4i", 0.1026, 0, 0.8431], ["Te", "4i", 0.2409, 0, 0.191], ["Te", "4i", 0.4216, 0, 0.6256]], "relaxed_in": "r²SCAN+rVV10", "starting_structure": "a calculated one, made by putting other elements into a structure from the Materials Project or the Crystallography Open Database and relaxing it with the learned potential PET-OMat"}, "values": {"sites": {"Ag1": {"Vzz_1e21_V_per_m2": 3.56, "asymmetry": 0.44}, "Ag2": {"Vzz_1e21_V_per_m2": -6.35, "asymmetry": 0.31}, "Ti": {"Vzz_1e21_V_per_m2": -3.17, "asymmetry": 0.17, "Vzz_axis": "at 13° to its shortest bond (to Te)", "isotope": "49Ti", "quadrupole_coupling_size_MHz": 18.9, "highest_NQR_line_MHz": 4.04}, "Te1": {"Vzz_1e21_V_per_m2": 12.9, "asymmetry": 0.12}, "Te2": {"Vzz_1e21_V_per_m2": -11.5, "asymmetry": 0.88}, "Te3": {"Vzz_1e21_V_per_m2": -18.4, "asymmetry": 0.6}}}, "ground_state": {"method": "r²SCAN+rVV10", "program": "dft", "energy_above_hull_meV_per_atom": 42, "magnetic_order": "none"}, "notes_on_the_results": {"notes": ["Where the asymmetry is near 1, Vzz's sign and axis say little."]}, "run_times": {"this_property": ["r²SCAN+rVV10 single point with electric field gradients (12 atoms, 135 k-points): 17 s on 16 vCPUs (AMD EPYC)."]}}